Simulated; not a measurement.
{"formula": "Eu3S4", "space_group": "I-43d", "property": "relaxed structure and ground state", "method": {"name": "vdW-DF-cx", "program": "VASP 6.6.1", "in_general": "The crystal is relaxed with density functional theory in VASP, a plane-wave PAW code, using vdW-DF-cx, a nonlocal van der Waals functional, with spin. DFT starts from a learned potential's guess (PET-MAD or PET-OMat) where that lies near the starting structure, and from the starting structure too where the guess goes far. A few collinear magnetic orders are tried wherever a moment survives, and the relaxation keeps the starting symmetry unless such an order lowers it. All this is at 0 K, for perfectly ordered crystals, without zero-point energy, spin–orbit coupling or a Hubbard U. VASP gives the energies, forces and stresses, and our own optimiser moves the atoms and the cell, with the stress corrected for the finite cutoff.", "caveats": ["The ground state's runs didn't search the filling of the open d or f shell, so a state of lower energy, perhaps with a gap, may have been missed."]}, "caution": "Some of these results are doubtful; see the notes after them.", "structure": {"cell": {"a": 8.44}, "sites": [["Eu", "12a", 0.375, 0, 0.25], ["S", "16c", 0.0742, 0.0742, 0.0742]], "relaxed_in": "vdW-DF-cx", "starting_structure": "a measured one from the Crystallography Open Database", "before_relaxation": {"space_group": "I-43d", "cell": {"a": 8.527}, "sites": [["Eu", "12a", 0.375, 0, 0.25], ["S", "16c", 0.0721, 0.0721, 0.0721]]}}, "values": {"volume_Å3_per_atom": 21.47, "density_g_per_cm3": 6.45, "formation_energy_eV_per_atom": -2.123, "band_gap_eV": 0.0, "magnetic_order": "ferromagnetic", "net_spin_moment_μB_per_formula_unit": 19.0, "largest_atomic_spin_moment_μB": 6.42}, "measured": ["Measured at an unlisted temperature: a = 8.527 Å (Palazzi and Jaulmes, Materials Research Bulletin 13, 1153, 1978; COD 1525042). The relaxed volume is 3.0% smaller. In the measured cell, the relaxed fractional coordinates put every atom within 0.04 Å of its measured place."], "notes_on_the_results": {"notes": ["Relaxed Eu₃S₄: space group I-43d, 14 atoms in the primitive cell, 21.47 Å³ per atom, 6.45 g/cm³", "Neighbours: Eu has 8 S (4 at 2.84 and 4 at 3.01 Å). S has 6 Eu (3 at 2.84 and 3 at 3.01 Å). The shortest Eu–Eu distance is 3.95 Å.", "Formation energy: −2.123 eV per atom, from bcc Eu (space group Im-3m, antiferromagnetic in vdW-DF-cx) and orthorhombic S₈ (space group Fddd).", "Magnetism: ferromagnetic, with a net moment of 19.00 μB per formula unit (μ₀M = 1.473 T). The pairs that S bridges at over 140° are Eu–S–Eu at 5.78 Å (163°). The moments within atomic spheres, whose radii are about 0.4 of each atom's shortest bond and so grow with it, are Eu 6.42, S −0.16 μB.", "This is the lowest state found from 13 collinear starts. On the structure relaxed from parallel spins, rougher runs with fewer k-points give the states these energies in meV per Eu, by the share of Eu–Eu pairs that are opposed: parallel, 0; half at 3.95 Å, half at 4.72 Å and half at 5.78 Å, +59; 2/3 at 3.95 Å, none at 4.72 Å and 2/3 at 5.78 Å, +60; half at 3.95 Å, all at 4.72 Å and half at 5.78 Å, +60. With each relaxed and with the full k-points, the best other state lies 58 meV per Eu higher. The list leaves out further states, from +64 up.", "Band gap (vdW-DF-cx): none, as the valence and conduction bands overlap, by at least 0.11 eV. The density of states at the Fermi level, averaged over about 0.1 eV, is 1.44 per eV per atom. Its spin polarisation is 100%, in favour of the majority spin. It is a half-metal: the minority spin has a gap of 2.69 eV, with the Fermi level 0.55 eV above the gap's lower edge. But vdW-DF-cx puts europium's filled 4f states too high, which often closes a gap, and makes what is said of the two spins unreliable. The electrons here nearly fill whole bands, so the real crystal may well be a semiconductor."], "on_the_method": {"caveats": ["The density of states at the Fermi level, averaged over about 0.1 eV, is 1.44 per eV per atom. Its spin polarisation is 100%, in favour of the majority spin. It is a half-metal: the minority spin has a gap of 2.69 eV, with the Fermi level 0.55 eV above the gap's lower edge. But vdW-DF-cx puts europium's filled 4f states too high, which often closes a gap, and makes what is said of the two spins unreliable."]}}, "run_times": {"this_calculation": ["VASP, vdW-DF-cx single point, 17 runs (14 atoms, spin-polarised): from 67 s (3×3×3 k-mesh, light settings) to 15 min (6×6×6 k-mesh) on 16 vCPUs, summing to 69 min.", "VASP, vdW-DF-cx single point, 3 runs (28 atoms, spin-polarised): from 36 min (54 k-points, light settings) to 57 min (90 k-points) on 32 vCPUs (AMD EPYC), summing to 2.5 h.", "The learned potential PET-OMat, finite-difference Hessian to precondition DFT's relaxation, 3 runs: from 10 s to 13 s (both of those: 14 atoms) on 4 vCPUs (AMD EPYC), summing to 35 s.", "VASP, vdW-DF-cx relaxation, 2 runs (14 atoms, spin-polarised, 3 steps): 5.8 min (4×4×4 k-mesh) and 29 min (6×6×6 k-mesh) on 16 vCPUs (AMD EPYC).", "VASP, vdW-DF-cx relaxation (28 atoms, 32 k-points, spin-polarised, 4 steps): 2.8 h on 32 vCPUs (AMD EPYC).", "VASP, vdW-DF-cx single point with band energies (14 atoms, 6×6×6 k-mesh, bands at 31 k-points, spin-polarised): 8.3 min on 16 vCPUs (AMD EPYC).", "Together these used 197 vCPU-hours."]}}